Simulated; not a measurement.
{"series": "Core levels of the products of the adsorption of SiHx on bare cubic TaN(100), distorted", "what_changes": "the number of H", "about": "These values are gathered from the members' own records, and the series may have further members that aren't given here. A pair of members is compared in the methods that have both. The methods disagree on it if two put it in opposite orders, each by more than any stated margin, and it's otherwise too close to tell if one is within that margin. Signs are counted likewise. A percentage is null where the mean size is within the margin. Agreement between methods doesn't show that they're right.", "quantities": [{"quantity": "Si 2p3/2 binding energy from the Fermi level, in eV", "methods_and_checks": ["Plane-wave PAW DFT in VASP 6.6.1, as the difference of total energies with and without a core hole, corrected on a surface for the hole's periodic images. Each functional takes the same structure, which r²SCAN+rVV10 in our DFT code relaxed, mostly from a learned potential's proposal. Each element's binding energies are tied to one measured line, so the functionals' agreement on their size shows little, and it's their changes between members that test them. The runs have a frozen core, and on our test molecules r²SCAN's 2p shifts of Al, Si, P and S were on average 6 to 7% larger than all-electron PySCF's, by up to 0.6 eV, and some metals' were off by as large a share or more. A small shift whose initial- and final-state parts nearly cancel can be off by a larger one. A member with unlike atoms of an element gives the sort that its note names. Unless the quantity names an element, that atom can be of another element from one member to the next, as the one that binds comes first. Outside metals each face has its own zero, its vacuum level, so a change of binding energy between faces includes that of their potentials, and spectra wouldn't show it as it stands. Members can differ in their site and coverage, and their own records have the known errors."], "members": [{"member": "SiH3", "note": "2p3/2 of Si in SiH, bonded to H, and to N and 2 Ta of the surface; its own record has a doubt; its sort is unchecked against measurements. Here the slab is probably too thin or too distorted, so Ta's lines may be off by 0.8 eV, which can be most of a shift, and others are less sure.", "r²SCAN": 99.65, "RPBE": 99.67, "PBEsol": 99.71}, {"member": "SiH4", "note": "2p3/2 of Si in SiH2, bonded to 2 H, and to N of the surface; its own record has a doubt; its sort is unchecked against measurements. Here the slab is probably too thin or too distorted, so Ta's lines may be off by 0.8 eV, which can be most of a shift, and others are less sure.", "r²SCAN": 100.82, "RPBE": 100.8, "PBEsol": 100.84}], "agreement": {"margin": 0.1, "all methods": {"on_each_member's_sign": {"agree": 2, "disagree": 0}, "on_each_pair's_order": {"agree": 1, "disagree": 0}}, "RPBE against r²SCAN": {"on_each_member's_sign": {"agree": 2, "disagree": 0}, "on_each_pair's_order": {"agree": 1, "disagree": 0}, "mean_difference": 0.0, "mean_absolute_difference_as_percent_of_the_mean_size": 0.0, "mean_absolute_difference_in_changes_between_members_as_percent_of_their_mean_size": 3.4}, "PBEsol against r²SCAN": {"on_each_member's_sign": {"agree": 2, "disagree": 0}, "on_each_pair's_order": {"agree": 1, "disagree": 0}, "mean_difference": 0.04, "mean_absolute_difference_as_percent_of_the_mean_size": 0.0, "mean_absolute_difference_in_changes_between_members_as_percent_of_their_mean_size": 3.4}}}, {"quantity": "shift from the substrate's own line, of a surface atom that the species has changed, in eV", "methods_and_checks": ["Plane-wave PAW DFT in VASP 6.6.1, as the difference of total energies with and without a core hole, corrected on a surface for the hole's periodic images. Each functional takes the same structure, which r²SCAN+rVV10 in our DFT code relaxed, mostly from a learned potential's proposal. Each element's binding energies are tied to one measured line, so the functionals' agreement on their size shows little, and it's their changes between members that test them. The runs have a frozen core, and on our test molecules r²SCAN's 2p shifts of Al, Si, P and S were on average 6 to 7% larger than all-electron PySCF's, by up to 0.6 eV, and some metals' were off by as large a share or more. A small shift whose initial- and final-state parts nearly cancel can be off by a larger one. A member with unlike atoms of an element gives the sort that its note names. Unless the quantity names an element, that atom can be of another element from one member to the next, as the one that binds comes first. Outside metals each face has its own zero, its vacuum level, so a change of binding energy between faces includes that of their potentials, and spectra wouldn't show it as it stands. Members can differ in their site and coverage, and their own records have the known errors."], "members": [{"member": "SiH3", "note": "4f7/2 of surface Ta bonded to H and 4 N, and to Si of the species; its own record has a doubt; its sort is unchecked against measurements. Here the slab is probably too thin or too distorted, so Ta's lines may be off by 0.8 eV, which can be most of a shift, and others are less sure.", "r²SCAN": -0.94, "RPBE": -0.95, "PBEsol": -0.98}, {"member": "SiH4", "note": "1s of surface N bonded to 5 Ta, and to Si of the species; its own record has a doubt; its sort is unchecked against measurements. Here the slab is probably too thin or too distorted, so Ta's lines may be off by 0.8 eV, which can be most of a shift, and others are less sure.", "r²SCAN": -0.49, "RPBE": -0.47, "PBEsol": -0.46}], "agreement": {"margin": 0.1, "all methods": {"on_each_member's_sign": {"agree": 2, "disagree": 0}, "on_each_pair's_order": {"agree": 1, "disagree": 0}}, "RPBE against r²SCAN": {"on_each_member's_sign": {"agree": 2, "disagree": 0}, "on_each_pair's_order": {"agree": 1, "disagree": 0}, "mean_difference": 0.005, "mean_absolute_difference_as_percent_of_the_mean_size": 2.1, "mean_absolute_difference_in_changes_between_members_as_percent_of_their_mean_size": 6.7}, "PBEsol against r²SCAN": {"on_each_member's_sign": {"agree": 2, "disagree": 0}, "on_each_pair's_order": {"agree": 1, "disagree": 0}, "mean_difference": -0.005, "mean_absolute_difference_as_percent_of_the_mean_size": 4.9, "mean_absolute_difference_in_changes_between_members_as_percent_of_their_mean_size": 15.6}}}]}